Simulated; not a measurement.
{"material": "amorphous InGaZnO₄", "defect": "Ag in place of In", "method": "These results are calculated by density functional theory, in the hybrid HSE06 unless a key names another functional. The film is modelled by 6 periodic cells, with no surface, which were chosen from 8 for a low energy and a wide gap. First the learned potential PET-MAD-S 1.6 quenched them from the melt at about 60 K/ps, with springs to keep hot anions from pairing. r²SCAN then aged each by keeping whichever of over 100 local disturbances lowered it, and r²SCAN+rVV10 relaxed it to zero stress. Plain r²SCAN then relaxed its atoms once more. Each site is a random In atom of a cell. The film only relaxes about the defect, and isn't melted or annealed with it, so an impurity that was there during growth may be bonded otherwise. Our plane-wave PAW DFT code relaxed each charge at fixed volume and spin, first in r²SCAN (500 eV) from distorted starts and from the neighbouring charges' structures, and then in HSE06 (450 eV) from the best of those, at the k-point (¼, ¼, ¼), with Γ too for the band edges. Spin–orbit coupling and zero-point motion are left out. Charged cells have Kumagai and Oba's correction, and vertical levels that of Gake et al., both in our own code, with the film's dielectric constants from perturbation theory in r²SCAN, at Γ in one to three of its cells.", "known_error": "In our tests, mostly on vacancies, H and main-group guests in oxides and nitrides, a site's thermodynamic level in HSE06 moved by 0.05 eV in VASP at the same structures (root mean square), by 0.2 in a cell four times as large, and by 0.2 with 60% more starts, which moved a mean of six sites by 0.1. Most hardly moved, and a few by 1 eV or more. Those starts moved HSE06's vertical levels by 0.4 eV, and formation energies in both HSE06 and r²SCAN by 0.2, apart from two sites in Si₃N₄. Where we compared them, HSE06's gaps of such cells lay from about 1.5 eV under measured ones (SiO₂ and AlN) to about 1 over (Nb₂O₅), so whether a level near an edge is in a real film's gap isn't settled.", "check_against_measurements": "In HSE06, eleven vertical levels in amorphous oxides were 0.9 eV from measured absorption, photoemission and detrapping energies (root mean square), which misses our bar of 0.6, though an absorption also has the attraction that these leave out. The error in a change was 1.2 eV, against 2.1 for predicting none. HSE06's thermodynamic levels in two silicate glasses failed against redox potentials in melts: under 80% of pairs were in order, and changes were worse than predicting none. A melt compensates each charge and these cells don't, and the errors follow the defect's charge, by about 1 eV for each unit.", "definitions": "A level is the Fermi level at which two relaxed charges are equal in energy, whatever barrier lies between them. A vertical level keeps the atoms of its first charge, and has no attraction between electron and hole. Each method's edges are its own highest filled and lowest empty levels of the same cell with nothing added. They can be tail states, and they and the film's own traps can lie on the miscoordinated atoms that a fast quench leaves. U is the level at which a charge gains an electron less that at which it loses one. It is given only at sites where every carrier is on or beside the defect, and the spin on the Ag changes in both steps with no bond between anions made or broken, so its mean needn't be the difference of the mean levels. A carrier counts as spread if under about half of it lies in a sphere of 15 atoms' volume. So small a cell can't hold a shallow, hydrogen-like state. A state with no unpaired electron is spin-restricted. Each method has its own state of each charge, which is the lowest that it found, except that one with a spread carrier has to be 0.7 eV lower to count, and one with a carrier trapped elsewhere 0.5 eV. Charges that weren't tried can be lower, as the film itself can trap further carriers. A bond is any contact within 0.45 Å of the covalent radii's sum that no third atom bridges at over 80°. Formation energies have the Fermi level at the method's own valence edge, and exchange atoms with fcc Ag and tetragonal In. They leave out what the glass itself gained, where undoing the defect shows a gain. If the Ag held all the change, its formal valence would be the charge plus 3.", "charges_tried": ["+1", "0", "−1", "−2"], "sites": 6, "levels": [{"charges": "+1/0", "above_valence_edge_in_hse06_ev": {"mean": 0.67, "standard_deviation": 0.34, "sites": 6}, "below_conduction_edge_in_hse06_ev": {"mean": 2.02, "standard_deviation": 0.36, "sites": 6}, "above_valence_edge_by_site_in_hse06_ev": [0.44, 1.28, 0.45, 0.87, 0.39, 0.6], "above_valence_edge_where_all_carriers_are_on_or_beside_the_defect_in_hse06_ev": {"mean": 0.64, "standard_deviation": 0.43, "sites": 4}, "above_valence_edge_in_r2scan_ev": {"mean": -0.03, "standard_deviation": 0.11, "sites": 6}, "notes_on_hse06": ["At 2 of the 6 sites a carrier lies mainly on the film's atoms beyond the defect's first neighbours at charge +1, in a trap that the film has anyway or that the defect made."]}, {"charges": "0/−1", "above_valence_edge_in_hse06_ev": {"mean": 1.53, "standard_deviation": 0.18, "sites": 6}, "below_conduction_edge_in_hse06_ev": {"mean": 1.16, "standard_deviation": 0.24, "sites": 6}, "above_valence_edge_by_site_in_hse06_ev": [1.8, 1.57, 1.4, 1.35, 1.69, 1.41], "above_valence_edge_in_r2scan_ev": {"mean": 0.86, "standard_deviation": 0.19, "sites": 6}}, {"charges": "−1/−2", "above_valence_edge_in_hse06_ev": {"mean": 2.03, "standard_deviation": 0.27, "sites": 6}, "below_conduction_edge_in_hse06_ev": {"mean": 0.66, "standard_deviation": 0.34, "sites": 6}, "above_valence_edge_by_site_in_hse06_ev": [2.22, 2.18, 2.24, 1.67, 2.18, 1.71], "above_valence_edge_in_r2scan_ev": {"mean": 1.35, "standard_deviation": 0.27, "sites": 6}}], "vertical_levels": [{"from_charge": "+1", "to_charge": "0", "above_valence_edge_in_hse06_ev": {"mean": 1.65, "standard_deviation": 0.46, "sites": 4}, "below_conduction_edge_in_hse06_ev": {"mean": 1.0, "standard_deviation": 0.48, "sites": 4}, "above_valence_edge_by_site_in_hse06_ev": [1.43, 2.33, 1.48, null, 1.35, null], "notes_on_hse06": ["At 2 of the 6 sites there is no value, as a carrier lay away from the defect, the orbital nearest the gap wasn't the defect's, the changed state wasn't found on it, or a calculation failed. The mean leaves such sites out."]}, {"from_charge": "0", "to_charge": "−1", "above_valence_edge_in_hse06_ev": {"mean": 2.91, "standard_deviation": 0.28, "sites": 6}, "below_conduction_edge_in_hse06_ev": {"mean": -0.22, "standard_deviation": 0.31, "sites": 6}, "above_valence_edge_by_site_in_hse06_ev": [2.95, 3.22, 2.62, 2.6, 2.87, 3.23], "notes_on_hse06": ["At 4 of the 6 sites it lies within the conduction band."]}, {"from_charge": "−1", "to_charge": "0", "above_valence_edge_in_hse06_ev": {"mean": 0.37, "standard_deviation": 0.33, "sites": 6}, "below_conduction_edge_in_hse06_ev": {"mean": 2.32, "standard_deviation": 0.39, "sites": 6}, "above_valence_edge_by_site_in_hse06_ev": [0.83, 0.45, 0.37, 0.04, 0.58, -0.07], "notes_on_hse06": ["At 1 of the 6 sites it lies within the valence band."]}, {"from_charge": "−1", "to_charge": "−2", "above_valence_edge_in_hse06_ev": {"mean": 3.38, "standard_deviation": 0.43, "sites": 6}, "below_conduction_edge_in_hse06_ev": {"mean": -0.69, "standard_deviation": 0.5, "sites": 6}, "above_valence_edge_by_site_in_hse06_ev": [3.86, 3.56, 3.49, 2.87, 3.66, 2.81], "notes_on_hse06": ["At all 6 sites it lies within the conduction band."]}, {"from_charge": "−2", "to_charge": "−1", "above_valence_edge_in_hse06_ev": {"mean": 0.83, "standard_deviation": 0.13, "sites": 6}, "below_conduction_edge_in_hse06_ev": {"mean": 1.86, "standard_deviation": 0.19, "sites": 6}, "above_valence_edge_by_site_in_hse06_ev": [0.93, 0.96, 0.91, 0.61, 0.77, 0.81]}], "u_by_charge_in_hse06_ev": {"0": {"mean": 1.2, "standard_deviation": 0.22, "sites": 3}, "−1": {"mean": 0.5, "standard_deviation": 0.2, "sites": 6}}, "states_in_hse06": [{"charge": "+1", "sites_by_where_its_carriers_lie": {"on or beside the defect": 4, "some trapped elsewhere in the film": 2}, "sites_where_it_is_the_lowest_of_the_charges_tried_somewhere_in_the_gap": 6, "sites_by_unpaired_electrons": {"1": 6}, "sites_by_element_with_most_spin": {"O": 5, "Ag": 1}, "sites_with_a_new_bond_between_anions": {"O–O": 1}, "the_guests_spin_and_bonds_are_of": "the 4 of these sites with no carrier elsewhere", "spin_on_the_added_Ag_where_the_state_has_unpaired_electrons": {"mean": 0.3, "standard_deviation": 0.13, "sites": 4}, "bonds_of_the_added_Ag": {"O": {"mean_number": 5.8, "mean_length_angstrom": 2.15}}, "formation_energy_in_r2scan_ev": {"mean": 4.76, "standard_deviation": 0.09, "sites": 6}}, {"charge": "0", "sites_by_where_its_carriers_lie": {"on or beside the defect": 6}, "sites_where_it_is_the_lowest_of_the_charges_tried_somewhere_in_the_gap": 6, "sites_by_unpaired_electrons": {"0": 6}, "bonds_of_the_added_Ag": {"O": {"mean_number": 4.5, "mean_length_angstrom": 2.06}}, "formation_energy_in_r2scan_ev": {"mean": 4.73, "standard_deviation": 0.12, "sites": 6}}, {"charge": "−1", "sites_by_where_its_carriers_lie": {"on or beside the defect": 6}, "sites_where_it_is_the_lowest_of_the_charges_tried_somewhere_in_the_gap": 6, "sites_by_unpaired_electrons": {"1": 6}, "sites_by_element_with_most_spin": {"Ag": 6}, "spin_on_the_added_Ag_where_the_state_has_unpaired_electrons": {"mean": 0.46, "standard_deviation": 0.03, "sites": 6}, "bonds_of_the_added_Ag": {"O": {"mean_number": 4.8, "mean_length_angstrom": 2.24}}, "formation_energy_in_r2scan_ev": {"mean": 5.59, "standard_deviation": 0.27, "sites": 6}}, {"charge": "−2", "sites_by_where_its_carriers_lie": {"on or beside the defect": 6}, "sites_where_it_is_the_lowest_of_the_charges_tried_somewhere_in_the_gap": 6, "sites_by_unpaired_electrons": {"0": 6}, "bonds_of_the_added_Ag": {"O": {"mean_number": 4.3, "mean_length_angstrom": 2.36}, "Zn": {"mean_number": 0.2, "mean_length_angstrom": 2.86}}, "formation_energy_in_r2scan_ev": {"mean": 6.94, "standard_deviation": 0.5, "sites": 6}}], "film": {"cells": 6, "atoms_in_a_cell": {"Ga": 15, "In": 15, "O": 60, "Zn": 15}, "atoms_of_all_its_cells_by_number_of_bonds_in_r2scan": {"Ga": {"4": 48, "5": 37, "6": 5}, "In": {"5": 43, "6": 47}, "O": {"2": 1, "3": 147, "4": 210, "5": 2}, "Zn": {"3": 1, "4": 60, "5": 28, "6": 1}}, "density_in_r2scan_rvv10_g_per_cm3": 6.09, "static_dielectric_constant_in_r2scan": 12.78, "electronic_dielectric_constant_in_r2scan": 4.14, "gap_in_hse06_ev": 2.69, "gap_in_r2scan_ev": 1.5, "cells_found_to_trap_one_hole_stably_with_nothing_added_in_hse06": "6 of 6", "level_of_that_hole_above_valence_edge_in_hse06_ev": {"mean": 0.62, "standard_deviation": 0.11, "sites": 6}, "cells_found_to_trap_one_electron_stably_with_nothing_added_in_hse06": "0 of 6"}, "run_times": ["a batch of r²SCAN relaxations in our DFT code, 157 runs (105 atoms): 16 to 1,389 s each on 16 vCPUs (AMD EPYC).", "a batch of r²SCAN single points in our DFT code, 6 runs (105 atoms): 10 to 14 s each on 16 vCPUs (AMD EPYC).", "a batch of HSE06 relaxations in our DFT code, 39 runs (105 atoms): 79 to 4,924 s each on 16 vCPUs (AMD EPYC).", "a batch of HSE06 single points in our DFT code, 12 runs (105 atoms): 35 to 862 s each on 16 vCPUs (AMD EPYC)."]}